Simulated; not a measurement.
{"formula": "Bi2CuScS5", "space_group": "Cmc2_1", "property": "orbital make-up of the electronic states", "method": {"name": "r²SCAN, with Löwdin's projections of the states", "program": "our DFT code", "known_error": "In our tests on 61 crystals, our DFT code and VASP agreed within 0.05 eV on a centre and 1 point on a share nine times in ten, but another choice of orbitals often changes a share by 10 to 60% of itself, and typically moves a centre by 0.1 eV, or by 0.3 for an early metal's d and 0.7 for a metal's p."}, "notes": ["Our DFT code projects the states on free atoms' orbitals, made orthogonal by Löwdin's method, and our own script averages over energy, so counts and shares are approximate.", "A shell's centre is the mean energy of the middle 80% of its filled states, over all its element's atoms, and its marks are the means around their 10% and 90% points. Its count includes its share of the bonds, so a formally empty shell has one too.", "Energies are from the valence-band top, and states are counted down to −12 eV, or −17 for Bi 6s, Bi 6p, Sc 3d and S 3p. A shell may have gaps between its marks, so its centre is a mean and needn't be a level. Weight in a distant band can pull a mark far out, and the centre too.", "The shares of the highest filled and the lowest empty state are means over any states that are degenerate with them. Those within 0.3 eV can differ, since a flatter band nearby can outweigh that state.", "The rest of the states lies in shells that aren't named, such as most elements' outer s, or in no orbital, as between the atoms. Most metals' empty p shells aren't projected on, so their neighbours' counts and shares take in part of that weight.", "The d shell of Sc is wide enough to take in part of the neighbours' states, so its weight in the filled states can be too high.", "These states are calculated without spin–orbit coupling, which would split Bi 6p.", "The remaining notes are on the crystal's structure and ground state.", "r²SCAN puts Cu's and Ag's filled d levels too high, so such a compound's gap is typically 0.6 to 1.1 eV too narrow, and can close.", "With spin–orbit coupling a gap in r²SCAN is usually too narrow, so it needn't be nearer the real one than the gap without."], "structure": {"cell": {"a": 3.858, "b": 18.015, "c": 11.898}, "sites": [["Bi", "4a", 0, 0.092, 0], ["Bi", "4a", 0, 0.1474, 0.4049], ["Cu", "4a", 0, 0.4264, 0.1854], ["Sc", "4a", 0, 0.1989, 0.7363], ["S", "4a", 0, 0.0593, 0.7858], ["S", "4a", 0, 0.2911, 0.389], ["S", "4a", 0, 0.3099, 0.0961], ["S", "4a", 0, 0.3462, 0.7497], ["S", "4a", 0, 0.4934, 0.0234]], "relaxed_in": "r²SCAN", "starting_structure": "a calculated one from the Alexandria database"}, "values": {"filled_shells": {"Bi 6s": {"electrons_per_atom": 1.9, "centre_eV": -10.89, "lower_mark_eV": -14.4, "upper_mark_eV": -4.9}, "Bi 6p": {"electrons_per_atom": 2.2, "centre_eV": null, "lower_mark_eV": null, "upper_mark_eV": -1.8}, "Cu 3d": {"electrons_per_atom": 9.7, "centre_eV": -1.93, "lower_mark_eV": -3.7, "upper_mark_eV": -0.6}, "Sc 3d": {"electrons_per_atom": 1.6, "centre_eV": null, "lower_mark_eV": null, "upper_mark_eV": -0.9}, "S 3p": {"electrons_per_atom": 4.7, "centre_eV": -3.15, "lower_mark_eV": -5.2, "upper_mark_eV": -1.2}}, "shares_within_0.3_eV_of_the_valence_band_top_percent": {"S 3p": 47, "Cu 3d": 42, "Sc 3d": 5, "Bi 6p": 2, "the rest": 3}, "shares_within_0.3_eV_of_the_conduction_band_bottom_percent": {"Bi 6p": 55, "S 3p": 18, "Sc 3d": 9, "Cu 3d": 2, "Bi 6s": 1, "the rest": 15}, "shares_of_the_highest_filled_state_percent": {"S 3p": 47, "Cu 3d": 44, "Sc 3d": 5, "Bi 6p": 1, "the rest": 2}, "shares_of_the_lowest_empty_state_percent": {"Bi 6p": 58, "S 3p": 13, "Sc 3d": 6, "Cu 3d": 3, "Bi 6s": 1, "the rest": 18}}, "ground_state": {"method": "r²SCAN", "program": "our DFT code", "energy_above_hull_meV_per_atom": 21, "magnetic_order": "none"}, "notes_on_the_results": {"notes": ["Part of Bi 6p lies far down, among the s bands, which pull its lower mark down to −12.3 eV, and can pull its centre too, which comes out at −4.80 eV, so neither is given as a value.", "Part of Sc 3d lies far down, among the s bands, which pull its lower mark down to −10.0 eV, and can pull its centre too, which comes out at −3.29 eV, so neither is given as a value."]}, "run_times": {"this_property": ["Our DFT code, r²SCAN single point with density of states (18 atoms, 147 k-points, 1,125-point k-mesh for the density of states): 2.0 min on 16 vCPUs (AMD EPYC)."]}}